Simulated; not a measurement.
{"formula": "Sc2Rh2Zn15", "space_group": "R-3m", "property": "relaxed structure and formation energy", "method": {"name": "r²SCAN", "program": "dft", "known_error": "On alloys and other crystals with few anions or none in our tests, it missed measured formation enthalpies by 0.05 eV per atom and volumes by 1.5% on average. Its competing phases and elements may have used any of our builds. Put on one zero, their energies agreed within 0.13 meV per atom in nine of ten, but about one magnetic run in fifty ended in another state."}, "notes": ["A learned potential took the relaxation's first steps, and DFT finished it. No distortion of lower symmetry was looked for, except any that an order of spins or orbitals brings, so the crystal may be unstable against one.", "The hull is built from a list of measured and predicted phases of these elements, in the same method. Most of those were relaxed by a learned potential and then loosely by DFT, which in a few left the potential's cell as it was.", "In our tests the cohesive energies of 22 transition metals missed by 0.4 eV per atom on average, and a compound carries its elements' errors in proportion.", "The states at the Fermi level are averaged over about 0.1 eV.", "A label such as Zn1 counts that element's sites, in the structure's order.", "The formation energy is relative to hcp Sc (ferromagnetic in r²SCAN, unlike the real metal; the moments lower that metal by about 40 meV per Sc atom), fcc Rh and hcp Zn.", "Our list of phases has no other structure of this formula, so none was compared."], "structure": {"cell": {"a": 8.8, "c": 12.636}, "sites": [["Sc", "6c", 0, 0, 0.3227], ["Rh", "6c", 0, 0, 0.112], ["Zn", "9d", 0.5, 0, 0.5], ["Zn", "18f", 0.2871, 0, 0], ["Zn", "18h", 0.1632, 0.8368, 0.4811]], "relaxed_in": "r²SCAN", "before_relaxation": {"source": "a calculated one from the Alexandria database", "space_group": "R-3m", "cell": {"a": 8.909, "c": 12.834}, "sites": [["Sc", "6c", 0, 0, 0.3214], ["Rh", "6c", 0, 0, 0.1128], ["Zn", "9d", 0.5, 0, 0.5], ["Zn", "18f", 0.287, 0, 0], ["Zn", "18h", 0.163, 0.837, 0.4793]]}}, "values": {"formation_energy_eV_per_atom": -0.291, "energy_above_hull_meV_per_atom": 74, "cohesive_energy_eV_per_atom": 2.45, "band_gap_eV": 0.0, "states_at_fermi_level_per_eV_per_atom": 0.25, "unenhanced_sommerfeld_coefficient_mJ_per_K2_per_mol_of_atoms": 0.6, "density_g_per_cm3": 7.5, "volume_Å3_per_atom": 14.87, "magnetic_order": "none", "dimensions_of_bonding": 3, "is_polar": false, "nearest_neighbours_Å": {"Zn–Zn": 2.48, "Rh–Zn": 2.63, "Sc–Rh": 2.66}, "neighbours": {"Sc": "1 Rh at 2.66 Å and 15 Zn at 3.12 to 3.22 Å", "Rh": "12 Zn (3 at 2.63, 3 at 2.75 and 6 at 2.90 Å), 1 Sc at 2.66 Å and 1 Rh at 2.83 Å", "Zn1": "8 Zn (4 at 2.48 and 4 at 2.58 Å), 2 Rh at 2.63 Å and 2 Sc at 3.22 Å [icosahedron]", "Zn2": "8 Zn at 2.48 to 2.69 Å, 2 Rh at 2.90 Å and 2 Sc at 3.16 Å [distorted icosahedron]", "Zn3": "8 Zn at 2.53 to 2.69 Å, 1 Rh at 2.75 Å and 2 Sc at 3.12 and 3.19 Å"}, "lowest_mixture_of_other_formulas": [{"formula": "ScRhZn4", "space_group": "F-43m", "share_of_atoms": 0.416, "formation_energy_eV_per_atom": -0.537, "structure_is_from": "Alexandria"}, {"formula": "ScRh2Zn20", "space_group": "Fd-3m", "share_of_atoms": 0.413, "formation_energy_eV_per_atom": -0.257, "structure_is_by_analogy": true}, {"formula": "Sc2Zn17", "space_group": "R-3m", "share_of_atoms": 0.171, "formation_energy_eV_per_atom": -0.212, "structure_is_by_analogy": true}], "energy_above_that_mixture_meV_per_atom": 74}, "notes_on_the_results": {"notes": ["No lower state came from starting with parallel or opposed spins.", "Its electrons could fill whole bands, but these overlap the next by at least 0.86 eV."]}, "run_times": {"relaxation_and_ground_state": ["The learned potential PET-MAD, first guess at the structure, which DFT may not use (19 atoms): 9 s on 4 vCPUs (AMD EPYC).", "r²SCAN single point, 7 runs (19 atoms): from 22 s (112 k-points, light settings) to 84 s (112 k-points, spin-polarised, light settings) on 4 vCPUs (Intel Xeon), summing to 5.0 min.", "r²SCAN single point, 4 runs: from 17 s (38 atoms, 4×4×4 k-mesh, spin-polarised, light settings) to 34 s (38 atoms, 64 k-points, spin-polarised, light settings) on 16 vCPUs, summing to 92 s.", "r²SCAN relaxation, 2 runs (19 atoms): 18 s (175 k-points, 4 steps) and 29 s (400 k-points, 5 steps) on 16 vCPUs (Intel Xeon).", "r²SCAN single point with band energies (19 atoms, 175 k-points, bands at 98 k-points): 32 s on 16 vCPUs (Intel Xeon).", "Together these used 66 vCPU-minutes."]}}